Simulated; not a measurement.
{"formula": "Cr2RhTe6", "space_group": "P-31m", "property": "magnetocrystalline anisotropy and orbital moments", "method": {"name": "r²SCAN with spin–orbit coupling, in the projected form, by second variation, summed by tetrahedra", "program": "dft", "known_error": "On 20 ferromagnetic metals in our tests, given their measured structures and orders, it had the measured easy direction for 16 and the anisotropy constant within a factor of two for 10, but another order can reverse its sign. r²SCAN has no unique form for spins that can tilt. On 60 random magnets with small cells, in the DFT code but with smearing, older PAW data and coarser k-meshes, the spin–orbit part in its multicollinear form, which we trust less, differed from the projected form's by a median of 21%, and had the other sign for 6. In the projected form, second variation came within 10% of self-consistent runs for 56 of the 58 of those that had both."}, "notes": ["The anisotropy is for 0 K, and includes the dipolar energy. We haven't tested the orbital moments against measurements.", "The remaining notes are on the crystal's structure and ground state.", "r²SCAN+rVV10 can give a metal moments that are too large, or that the real one lacks, and can choose the wrong order."], "values": {"anisotropy_constant_MJ_per_m3": 1.03, "anisotropy_energy_meV_per_magnetic_atom": 0.74, "easy_axis": "c", "direction_is_clear_of_the_k_point_error": true, "orbital_moments_μB": {"spins along c": {"Cr": 0.012, "Rh": 0.004, "Te": 0.004}, "spins along [1 −1 0]": {"Cr": 0.004, "Rh": -0.003, "Te": 0.012}}}, "structure": {"cell": {"a": 6.691, "c": 5.913}, "sites": [["Cr", "2c", "1/3", "2/3", 0], ["Rh", "1a", 0, 0, 0], ["Te", "6k", 0.3293, 0, 0.253]], "relaxed_in": "r²SCAN+rVV10", "starting_structure": "a calculated one from the Alexandria database"}, "ground_state": {"method": "r²SCAN+rVV10", "program": "dft", "energy_above_hull_meV_per_atom": 54, "magnetic_order": "antiferromagnetic"}, "notes_on_the_results": {"notes": ["In the calculated order, spins are parallel out to 3.86 Å, and opposed in all of the Cr–Cr pairs at 5.91 Å and in none at 6.69 Å. The real crystal's pattern can be another.", "Spin–orbit coupling is added to the collinear state by second variation. In r²SCAN the spin moments within atomic spheres are Cr ±3.01, Rh ±0.05, Te ±0.11 μB.", "The easy axis is c. Spins at right angles to it, along [1 −1 0], cost 0.74 meV per magnetic atom more, so K = 1.03 MJ/m³, to within about 0.21 from the k-points and how they are summed.", "In meV per magnetic atom, the energy along [1 −1 0] less that along c is made of +0.47 from spin–orbit coupling in second variation with smearing, +0.31 from removing the smearing and −0.04 from the dipolar fields between the atoms (without a sample's shape). Half the change in each element's spin–orbit energy is Cr −0.03, Rh +0.00, Te −0.22. That splits what two elements cause together equally between them, and would add up to the first part if second order were exact. Here the shares add up to −0.25, which is far from it, so they are at best a rough guide to which element causes the anisotropy.", "Orbital moments are means over a site's atoms, projected on orthogonalised (Löwdin) atomic orbitals, in second variation, and positive where parallel to the atom's spin.", "The dipolar part is summed over the spin density of the run without spin–orbit coupling. It leaves out each atom's field on itself, taking an atom to be all the points that lie nearest to it.", "In its projected form, r²SCAN sees the spin density only along the direction that is being tested, so a tilt of the spins away from that direction has no exchange field.", "By the DFT code's own check, second variation's spin–orbit part may be off even in sign, through terms of higher order in the coupling or too coarse a k-mesh.", "The finest k-mesh has 3,888 points. The directions' energies are summed on it by tetrahedra, which have no smearing but converge more slowly with the k-mesh. The density, the spin and orbital moments and the elements' shares have a Gaussian smearing of 0.1 eV. The PAW data and the cutoff, of 528 eV, are the defaults of the DFT code."]}, "run_times": {"this_property": ["r²SCAN single point (18 atoms, 144 k-points, spin-polarised): 48 s on 8 vCPUs (Intel Xeon).", "NumPy and SciPy, dipolar sum over the spin density: 11 s on 8 vCPUs (Intel Xeon).", "r²SCAN single point with force-theorem magnetic anisotropy, continued from the converged state, 2 runs (18 atoms, 144 k-points, spin-polarised): 8.3 min (1,152-point k-mesh for the non-self-consistent bands) and 15 min (3,888-point k-mesh for the non-self-consistent bands) on 8 vCPUs (Intel Xeon).", "Together these used 3.3 vCPU-hours."]}}